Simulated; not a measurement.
{"formula": "Ba2Mn2Sb2O", "space_group": "P6_3/mmc", "property": "lattice thermal conductivity", "of": {"temperature_K": 300}, "method": {"name": "the phonons' Boltzmann equation with three-phonon, four-phonon and isotope scattering but none by spins, and wave-like tunnelling between branches, on forces from r²SCAN+rVV10", "program": "The DFT code, phono3py 4.13 and FourPhonon 1.3, with our own scripts for the force constants", "known_error": "In our test of r²SCAN near 300 K on 44 crystals that are bonded in three dimensions, it lay typically 13% above single crystals' measured values and 50% above polycrystals', and one in ten was off by a factor of 2. None of those was a metal or a magnet, or held hydrogen."}, "notes": ["The conductivity is a mean over directions, for the perfect lattice as it is at 0 K, whether or not that survives to this temperature.", "The force constants were fitted to the forces in 28 randomly displaced supercells, with Born charges found by perturbation theory with PBEsol+U, on the crystal as relaxed in that, with a U of 3.9 eV on Mn.", "The strongest bonds set the cubic forces' share, which says little of a loosely held atom.", "The carriers' medians are weighted by the heat that each mode carries, and that of the free path needn't be the product of the other two. These medians follow whichever modes still carry the heat, so more scattering can raise them.", "Branches are counted from the lowest at each wavevector.", "The phonons' mesh has 507 wavevectors, and a listed mode's share of the heat is that of all its equivalent wavevectors together. The modes nearest Γ also stand for the longer waves that the mesh misses, so their shares, and those of the lowest frequencies, depend on the mesh.", "Tunnelling between branches is in the conductivity, and is left out of the shares of the heat and of the medians.", "The grains' walls are taken to scatter every phonon. The values by axis within one grain have the bulk crystal's tunnelling.", "An element's sites are numbered in the order in which the structure lists them.", "The heat capacity and the diffusivity too are the vibrations' alone.", "Wavevectors q are in the reciprocal axes of the conventional cell.", "The values leave out spin–orbit coupling.", "The remaining notes are on the crystal's structure and ground state.", "A non-collinear magnetic order, of which none was calculated, may be lower.", "Without a U, the gap in r²SCAN+rVV10 of a compound with moments on an open d shell can be several times too narrow.", "r²SCAN+rVV10 can choose the wrong magnetic order, or give one to a crystal that really has none."], "caution": "The crystal's structure or ground state is in some doubt; see the notes after the results.", "structure": {"cell": {"a": 4.703, "c": 19.81}, "sites": [["Ba", "2a", 0, 0, 0], ["Ba", "2b", 0, 0, 0.25], ["Mn", "4f", "1/3", "2/3", 0.1506], ["Sb", "4f", "1/3", "2/3", 0.6147], ["O", "2c", "1/3", "2/3", 0.25]], "relaxed_in": "r²SCAN+rVV10", "starting_structure": "a measured one from the Crystallography Open Database"}, "values": {"conductivity_W_per_m_K": 4.3, "conductivity_by_axis_W_per_m_K": {"a": 4.7, "b": 4.7, "c": 3.5}, "isotopically_pure_conductivity_W_per_m_K": 4.4, "conductivity_in_100_nm_grains_W_per_m_K": 2.9, "conductivity_by_axis_within_one_100_nm_grain_W_per_m_K": {"a": 3.2, "b": 3.2, "c": 2.3}, "frequency_below_which_heat_is_carried_in_100_nm_grains_cm-1": {"50%": 60, "90%": 98}, "percent_of_heat_by_the_lowest_three_branches_in_100_nm_grains": 36, "lattice_thermal_diffusivity_mm2_per_s": 3.0, "isochoric_heat_capacity_MJ_per_m3_K": 1.44, "heat_carriers": {"median_free_path_nm": 30, "median_speed_km_per_s": 1.8, "median_lifetime_ps": 17, "percent_of_heat_capacity_that_carries_half_the_heat": 3.2}, "frequency_below_which_heat_is_carried_cm-1": {"50%": 53, "90%": 93}, "percent_of_heat_by_frequency_cm-1": {"0 to 20": 11, "20 to 40": 22, "40 to 60": 27, "60 to 80": 21, "80 to 100": 11, "100 to 120": 3, "over 120": 4}, "percent_of_heat_by_branch": {"1": 17, "2": 12, "3": 17, "4": 6, "5": 10, "6": 7, "7 to 42": 32}, "modes_that_carry_the_most_heat": [{"branch": 3, "at": "q = (1/13, 0, 0)", "equivalent_wavevectors": 6, "frequency_cm-1": 25, "speed_km_per_s": 3.9, "lifetime_ps": 67, "percent_of_heat": 5.6}, {"branch": 1, "at": "q = (1/13, 0, 1/3)", "equivalent_wavevectors": 12, "frequency_cm-1": 18, "speed_km_per_s": 2.1, "lifetime_ps": 110, "percent_of_heat": 4.7}, {"branch": 3, "at": "q = (0, 0, 1/3)", "equivalent_wavevectors": 2, "frequency_cm-1": 21, "speed_km_per_s": 3.6, "lifetime_ps": 110, "percent_of_heat": 2.9}, {"branch": 1, "at": "q = (1/13, 0, 0)", "equivalent_wavevectors": 6, "frequency_cm-1": 13, "speed_km_per_s": 2.0, "lifetime_ps": 120, "percent_of_heat": 2.9}, {"branch": 5, "at": "q = (1/13, 0, 1/3)", "equivalent_wavevectors": 12, "frequency_cm-1": 34, "speed_km_per_s": 3.8, "lifetime_ps": 16, "percent_of_heat": 2.3}, {"branch": 2, "at": "q = (1/13, 0, 1/3)", "equivalent_wavevectors": 12, "frequency_cm-1": 19, "speed_km_per_s": 2.3, "lifetime_ps": 38, "percent_of_heat": 1.9}, {"branch": 5, "at": "q = (1/13, 1/13, 1/3)", "equivalent_wavevectors": 12, "frequency_cm-1": 47, "speed_km_per_s": 3.0, "lifetime_ps": 23, "percent_of_heat": 1.6}, {"branch": 6, "at": "q = (2/13, 0, 0)", "equivalent_wavevectors": 6, "frequency_cm-1": 50, "speed_km_per_s": 3.2, "lifetime_ps": 30, "percent_of_heat": 1.2}], "heat_capacity_weighted_anharmonic_linewidth_percent_of_frequency": 0.97, "cubic_forces_at_classical_thermal_displacements_percent_of_harmonic": 20, "four_phonon_percent_of_heat_carrying_phonons_scattering": 9, "tunnelling_percent_of_conductivity": 2}, "ground_state": {"method": "r²SCAN+rVV10", "program": "dft", "energy_above_hull_meV_per_atom": 0, "magnetic_order": "antiferromagnetic"}, "notes_on_the_results": {"notes": ["The forces are those of the antiferromagnetic state that was calculated, at 0 K. Its spins then have less symmetry than the crystal, so the fit averages the force constants over their domains, and misses the harmonic forces by 1.7%. Heat that the spins carry is left out, and so is their scattering of phonons. That scattering would lower the lattice's part, above all where the spins are disordered. In our test at 300 K, MnF₂, MnO and MnTe, and NiO and Fe₂O₃ with a U, came out at 0.7 to 1.4 times their measured conductivities, but Cr₂O₃ at 3.4 times.", "The conductivity would be 16% higher without four-phonon scattering, and 3% lower in the relaxation-time approximation.", "Our own correction for the longest sound waves, which phono3py's mesh samples poorly, gives 9% of the conductivity.", "Tunnelling isn't calculated again for the mean values without four-phonon scattering, with one isotope of each element and in grains, but is held at 0.09 W/(m K).", "By the fitted force constants, the lowest optical mode at Γ is 38 cm⁻¹, moving the atoms mostly perpendicular to c, with 38% of its kinetic energy on Ba (38% on Ba2), 36% on Sb and 22% on Mn; and the lowest mode of the waves that double the cell, at A, is 21 cm⁻¹, moving the atoms mostly perpendicular to c, with 43% of its kinetic energy on Ba (23% on Ba2 and 20% on Ba1), 37% on Sb and 17% on Mn. Under 40 cm⁻¹ the fit can be off by tens of cm⁻¹, and can hide a weak instability.", "A separate calculation of its harmonic spectrum, by frozen waves, found no imaginary mode at its own wavevectors.", "The remaining notes are on the crystal's structure and ground state.", "In its magnetic order, a distortion strains the crystal by up to 0.4% and shifts atoms by up to 0.02 Å, which is averaged out in the structure that is given."]}, "run_times": {"this_property": ["Drawing of randomly displaced supercells: 2 s on 4 vCPUs (Intel Xeon).", "r²SCAN+rVV10 single point, 32 runs (spin-polarised): from 50 s (112 atoms, 2 k-points) to 5.2 min (140 atoms, 6 k-points) on 16 vCPUs, summing to 52 min.", "PBEsol+U single point (28 atoms, 18 k-points, spin-polarised): 30 s on 4 vCPUs (AMD EPYC).", "PBEsol+U single point (28 atoms, 48 k-points, spin-polarised): 28 s on 16 vCPUs (AMD EPYC).", "PBEsol+U relaxation (28 atoms, 18 k-points, spin-polarised, 6 steps): 27 s on 16 vCPUs (AMD EPYC).", "PBEsol+U single point with band energies, 3 runs (28 atoms, 48 k-points, spin-polarised): from 33 s (bands at 15 k-points) to 73 s (bands at 56 k-points) on 16 vCPUs (AMD EPYC), summing to 2.4 min.", "PBEsol+U DFPT permittivity and Born charges with their ground state, 2 runs (28 atoms, spin-polarised): 9.2 min (30 k-points, 144-point k-mesh for the field's response in a reduced basis) and 53 min (120 k-points) on 32 vCPUs (AMD EPYC).", "phono3py and FourPhonon, phonon Boltzmann transport with three-phonon scattering and randomly sampled four-phonon processes, after a fit of force constants to given forces (14 atoms, 507 three-phonon q-points): 2.0 min on 16 vCPUs (AMD EPYC).", "Together these used 48 vCPU-hours."]}}